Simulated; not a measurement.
{"formula": "Cu3Ta7O19", "space_group": "P6_3/m", "property": "elastic stiffness", "method": {"name": "r²SCAN, from the stresses under strains of about 1% with the atoms relaxed, at 0 K", "program": "dft", "known_error": "In our tests of r²SCAN on semiconductors and insulators without moments, the bulk modulus was typically 6% from the measured one (167 crystals), and the shear modulus 4%, mostly too high (57)."}, "notes": ["The constants are the independent ones, in Voigt's notation, with x along a and y in the plane of a and b.", "The values leave out spin–orbit coupling.", "The remaining notes are on the crystal's structure and ground state.", "r²SCAN binds monovalent Cu in oxides too weakly against divalent Cu and the metal, by about 0.1 eV for each Cu atom in our test against measurement. So it makes Cu₂O unstable against CuO and Cu, though the real one is stable.", "r²SCAN puts Cu's and Ag's filled d levels too high, so such a compound's gap is typically 0.8 to 1.5 eV too narrow, and can close."], "values": {"bulk_modulus_GPa": null, "shear_modulus_GPa": null, "young_modulus_GPa": null, "poisson_ratio": null, "elastically_stable": null, "elastic_constants_GPa": {"C11": 256, "C12": 259, "C13": 116, "C33": 441, "C44": 76.1}, "density_g_per_cm3": 8.61}, "structure": {"cell": {"a": 6.229, "c": 20.213}, "sites": [["Cu", "6g", 0.5, 0, 0], ["Ta", "2b", 0, 0, 0], ["Ta", "12i", 0.0295, 0.3354, 0.1566], ["O", "4e", 0, 0, 0.1623], ["O", "4f", "1/3", "2/3", 0.1376], ["O", "6h", 0.0749, 0.362, 0.25], ["O", "12i", 0.029, 0.2773, 0.0563], ["O", "12i", 0.0855, 0.4196, 0.6543]], "relaxed_in": "r²SCAN", "starting_structure": "a calculated one from the Materials Project"}, "ground_state": {"method": "r²SCAN", "program": "dft", "energy_above_hull_meV_per_atom": 20, "magnetic_order": "none"}, "notes_on_the_results": {"notes": ["No moduli are given, since the strain ε₆ costs too little to tell whether the crystal is mechanically stable."]}, "run_times": {"this_property": ["r²SCAN relaxation in a fixed cell for the elastic constants, 5 runs (58 atoms, 50 k-points): from 27 s (2 steps) to 2.8 min (7 steps) on 16 vCPUs (AMD EPYC), summing to 6.7 min."]}}